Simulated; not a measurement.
{"formula": "La2ZrCu", "space_group": "Cmmm", "property": "plasma frequency and Fermi velocity", "method": {"name": "r²SCAN", "program": "The DFT code and BoltzTraP2 26.3.1", "known_error": "In our tests on 28 metals, its plasma frequencies missed the measured ones by 13% in the median and were mostly too high, most of all in the magnets Fe and FeSn, at 1.7 and 2.6 times the measured."}, "notes": ["BoltzTraP2 interpolated the bands from 7677 irreducible k-points. The sums over the Fermi surface are at 300 K, without spin–orbit coupling. The plasma frequency is Drude's, unscreened. All electrons are taken to have one mean free path λ, which isn't calculated. Correlations that make electrons heavier are left out.", "These are the figures of the magnetic order that is given, and can change much with that order."], "caution": "The crystal's structure or ground state is in some doubt; see the notes after the results.", "structure": {"cell": {"a": 6.423, "b": 19.223, "c": 3.567}, "sites": [["La", "4i", 0, 0.1894, 0], ["La", "4j", 0, 0.3657, 0.5], ["Zr", "4g", 0.2568, 0, 0], ["Cu", "4j", 0, 0.067, 0.5]], "relaxed_in": "r²SCAN", "starting_structure": "a calculated one from the Alexandria database"}, "values": {"plasma_frequency_eV": 2.33, "rms_fermi_velocity_1e5_m_per_s": 2.51, "resistivity_times_mean_free_path_1e-16_ohm_m2": 25.3, "lowest_plasma_frequency_eV": 2.21, "highest_plasma_frequency_eV": 2.39, "resistivity_times_mean_free_path_along_best_axis_1e-16_ohm_m2": 21.8, "resistivity_times_mean_free_path_along_worst_axis_1e-16_ohm_m2": 27.5}, "ground_state": {"method": "r²SCAN", "program": "dft", "energy_above_hull_meV_per_atom": 84, "magnetic_order": "antiferromagnetic"}, "notes_on_the_results": {"notes": ["The plasma frequency is 2.39 eV along c, 2.37 along a and 2.21 along b, with a root mean square of 2.33. On their own k-mesh, these sums have 0.91 states per eV and atom at the Fermi level.", "The resistivity times λ is 21.8 × 10⁻¹⁶ Ω m² along c, 27.3 along a and 27.5 along b, with a harmonic mean of 25.3.", "The remaining notes are on the crystal's structure and ground state.", "DFT often gives a metal weak moments that the real one lacks, so this one's may not be real.", "In its magnetic order, a distortion strains the crystal by up to 0.5% and shifts atoms by up to 0.01 Å, which is averaged out in the structure that is given."]}, "run_times": {"this_property": ["r²SCAN single point with band energies, 36 runs (16 atoms, 240 k-points, spin-polarised): from 1.7 min to 7.8 min (both of those: bands at 381 k-points) on 16 vCPUs, summing to 1.9 h.", "BoltzTraP2, band interpolation and Boltzmann transport, 5 runs (16 atoms, 24 bands): from 4 s (140 irreducible k-points) to 45 s (2,664 irreducible k-points) on 4 vCPUs, summing to 67 s.", "BoltzTraP2, band interpolation and Boltzmann transport (16 atoms, 24 bands, 7,677 irreducible k-points): 2.7 min on 32 vCPUs (Intel Xeon).", "Together these used 32 vCPU-hours."]}}